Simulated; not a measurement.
{"defect": "N in place of O", "place": "1.4 Å from the electrode's outer plane at interface 1", "stack": "amorphous HfO₂ between Ru(0001) electrodes", "series": ["N in place of O, in a stack of amorphous HfO₂ between Ru(0001) electrodes, by its depth", "Impurities in place of O at interface 1, in a stack of amorphous HfO₂ between Ru(0001) electrodes, by the element", "N in place of O at the interface, for amorphous HfO₂ between electrodes, by the electrode"], "model": "The clean cell has 204 atoms and an area of 95 Å², with sides of 9.8 and 9.8 Å. It repeats the electrode and the oxide with no vacuum, so it's a shorted capacitor with two interfaces, whose outer planes of metal are 19.0 Å apart. The electrode is 5 atomic planes of hcp Ru(0001). It has r²SCAN's lattice. The oxide has its exact formula, with no further oxygen for the electrode. So thin a glass lies partly in layers along the electrodes. The learned potential PET-MAD melted the oxide and cooled it over 19 ps to its bulk's density, with springs that kept the electrode whole and the layers from mixing. r²SCAN took the lowest of 2 such stacks, tried 14 local disturbances on it (none of the last round lowered it by over 0.06 eV), and relaxed its atoms and period. It is one model, and a real interface has many structures. A barrier comes from a straight line through the oxide's inner potentials, extended towards the metal, though in a glass they can bend. ", "method": "Plane-wave PAW DFT in our DFT code, with waves that fade out about a cutoff of 510 eV and end at 561, a shifted 2×2×1 k-mesh and 0.2 eV of Gaussian smearing, extrapolated to none. The meta-GGA r²SCAN relaxed all the atoms. The screened hybrid HSE06, the meta-GGA LAK and the GGA PBEsol are single points on its structures. Each functional's last run had a search for lower electronic states, and a free spin unless a note says otherwise. A hybrid gives the oxide the widest gap of these, and is the least suited to the metal. The learned potential PET-MAD relaxed 25 starts at this site. r²SCAN relaxed 3 of the resulting forms. Before r²SCAN's lowest form was chosen, another learned potential relaxed 64 distortions of the best so far, and r²SCAN relaxed 1 of the new forms that it gave. The lattice is the clean stack's. Every formation energy includes r²SCAN's step to a 4×4×1 mesh, which is −0.05 eV. The oxide's band edges are its bulk's in the same functional, lined up by the potential at its inner atoms. A glass's lie in the tails of its bands. The cell is neutral, so any charge on the defect comes from the electrodes, whose Fermi level sets it. Every value is for this cell's 10.5 × 10¹³ defects per cm², with no correction to a lone defect. Inside the oxide that density favours smaller charges, lowers a positive defect's levels and raises a negative one's. No value has vibrations or temperature.", "known_errors": "Against 10 measured barriers for electrons, in stacks with stoichiometric interfaces, HSE06 was 1.34 eV off on average (42% of their size), mostly too low. That failed our check, as it did no better between like cases than predicting no change. Against 8 measured barriers for electrons, in stacks with oxidised interfaces, HSE06 was 0.80 eV off on average (25% of their size), mostly too low. That failed our check, as it did no better between like cases than predicting no change. A defect's shift of the barrier had the measured sign in 9 of 9 cases in HSE06, as a median over sites, though 7 of those medians were under 0.1 eV. No formation energy or size of a shift was checked. Where this model's barriers differ from a real gate's, a defect inside the oxide can take another charge there, and its energy differs by about its charge times that. In r²SCAN, doubling the cell's area (at one k-point) lowered the formation energies of charged defects inside the oxide by 0.07 to 0.21 eV in HfO₂ (four cases, averaging 3.5% of their mean size) and by 0.4 to 0.5 eV in SiO₂ (three, 23%). It moved two in amorphous Al₂O₃ by −0.1 and +0.7 eV, the second of which had rebuilt the small cell's glass, and two at an interface by up to 0.06 eV. A harder search, from other random starts, agreed within 0.02 eV in 22 of 23 sampled cases, and lowered one O vacancy in a glass by 1.4 eV (23%). Both used only PET-MAD. Further starts from another learned potential lowered 5 of 50 cases by over 0.1 eV, by a median of 0.4 eV (19%) and up to 4.8, and the method says whether this case had those. No search annealed, so a lower form can still be missed, above all in a glass.", "notes": ["In r²SCAN the bonding also changed over 5 Å from the defect (O116–Hf185 and Hf94–O116), which is particular to this model, and the bands' shifts include that dipole. Atoms there moved by up to 1.1 Å, so in another cell the energy could differ by half an eV or more.", "The barrier's shift is this form's, and not the defect's in general. In r²SCAN another form, in which no atom has left its site, is 0.42 eV higher, and at this cell's density shifts it by +0.11 eV instead of −0.04.", "With a free spin HSE06 makes a false magnet of this electrode (0.26 μB on its average atom), so its values here have no spin.", "In LAK the spins of far atoms differ from the clean stack's, which adds noise to that energy."], "conventions": "A formation energy exchanges atoms with N₂ molecules and O₂ molecules. Edges and peaks count from the Fermi level, and the near atoms' places from the defect, with z rising through the oxide from interface 1 to 2. The barrier runs from the Fermi level to the oxide's conduction edge. The bands' shift fades towards a far electrode because the two are shorted. The barrier's shift follows that of the bands back to the nearer interface, and a positive one raises the electrode's effective work function. A peak is one in the density of Kohn–Sham states on the oxide's atoms near the defect, between −5 and +2.8 eV, and isn't a charge transition level. An orbital of both spins that lay wholly on those atoms would count as two states.", "the_site_in_the_clean_stack_in_r²SCAN": [{"atom": "O120", "bonds_angstrom": ["Hf 2.15", "Ru 2.17", "Hf 2.20", "Hf 2.20"], "bader_charge": -1.32}], "electron_barrier_of_the_clean_interface_eV": {"HSE06": 2.34, "LAK": 1.93, "r²SCAN": 1.87, "PBEsol": 1.6}, "agreement_of_the_functionals": {"formation_energy": "the same sign in all, with a spread of 0.37 eV, or 13% of its mean size", "shift_of_the_barrier": "the same sign in all, with a spread of 0.02 eV"}, "relaxed_structure": {"r²SCAN": {"bonds_angstrom": {"N205": {"Ru67": 1.99, "Ru64": 2.07, "Ru68": 2.1, "Hf167": 2.21, "Hf182": 2.3}}, "new_bonds_between_host_atoms_angstrom": {"Hf77–O158": 2.2, "Hf103–O122": 2.81, "Hf108–O114": 2.58, "O116–Hf185": 2.45, "O165–Hf182": 2.12}, "broken_bonds_angstrom": {"Ru68–O114": 3.33, "Ru69–O122": 3.32, "Ru71–O183": 3.56, "Hf93–O158": 2.89, "Hf94–O116": 2.86, "Hf98–O111": 3.3, "Hf182–O200": 3.43}, "largest_move_of_a_host_atom_angstrom": {"within 5 Å": 1.27, "beyond": 1.14}, "near_atoms_angstrom": {"N205": [0.0, 0.0, 0.0], "Ru67": [-0.4, 1.41, -1.35], "Ru64": [1.44, -0.49, -1.41], "Ru68": [-1.18, -1.18, -1.27], "Hf167": [1.48, -0.88, 1.38], "Hf182": [-1.84, 0.1, 1.37], "O165": [-0.33, -0.97, 2.41], "O111": [-0.98, 1.95, 1.81], "O183": [-2.07, -1.91, 0.72], "O86": [2.23, 1.67, 1.01], "O114": [0.85, -2.78, 0.83], "Hf103": [0.68, 2.96, 1.17], "Ru63": [2.26, 2.06, -1.27], "Ru71": [-3.08, 0.77, -1.39], "Ru65": [0.74, -3.14, -1.3], "Hf77": [-0.87, -3.05, 1.92], "Ru50": [1.1, 1.0, -3.46]}}}, "other_minima_without_the_electronic_search": {"r²SCAN": [{"eV_higher": 0.22, "bonded_to": "three Ru and one Hf"}, {"eV_higher": 0.42, "bonded_to": "three Hf and one Ru"}, {"eV_higher": 0.47, "bonded_to": "three Ru and two Hf"}]}, "electrons": {"HSE06": {"oxide_edges_nearest_the_defect_in_the_clean_stack_eV": {"valence": -3.22, "conduction": 2.34}, "those_edges_as_the_layer_of_defects_shifts_them_eV": {"valence": -3.33, "conduction": 2.23}, "peaks_that_it_adds_in_that_gap": "none found", "bader_electrons_gained_by_the_electrode": -0.14, "bader_charges": {"N205": -1.34, "Ru67": 0.1, "Ru64": -0.03, "Ru68": 0.26, "Hf167": 2.59, "Hf182": 2.64}, "their_changes_from_the_clean_stack": {"Ru67": 0.0, "Ru64": 0.2, "Ru68": 0.09, "Hf167": -0.05, "Hf182": 0.03}, "shift_of_the_oxide's_bands_eV_by_distance_from_that_interface": {"4 Å": -0.11, "7 Å": -0.03, "10 Å": 0.01, "13 Å": -0.01, "15 Å": -0.02}}, "LAK": {"oxide_edges_nearest_the_defect_in_the_clean_stack_eV": {"valence": -2.66, "conduction": 1.93}, "those_edges_as_the_layer_of_defects_shifts_them_eV": {"valence": -2.78, "conduction": 1.8}, "peaks_that_it_adds_in_that_gap": "none found", "bader_electrons_gained_by_the_electrode": -0.19, "bader_charges": {"N205": -1.41, "Ru67": 0.13, "Ru64": -0.02, "Ru68": 0.27, "Hf167": 2.59, "Hf182": 2.64}, "their_changes_from_the_clean_stack": {"Ru67": 0.02, "Ru64": 0.21, "Ru68": 0.12, "Hf167": -0.05, "Hf182": 0.02}, "spin_on_the_near_atoms_muB": 0.25, "shift_of_the_oxide's_bands_eV_by_distance_from_that_interface": {"4 Å": -0.12, "7 Å": -0.04, "10 Å": 0.01, "13 Å": -0.01, "15 Å": -0.02}}, "r²SCAN": {"oxide_edges_nearest_the_defect_in_the_clean_stack_eV": {"valence": -2.58, "conduction": 1.87}, "those_edges_as_the_layer_of_defects_shifts_them_eV": {"valence": -2.68, "conduction": 1.76}, "peaks_that_it_adds_in_that_gap": "none found", "bader_electrons_gained_by_the_electrode": -0.15, "bader_charges": {"N205": -1.34, "Ru67": 0.11, "Ru64": -0.02, "Ru68": 0.27, "Hf167": 2.54, "Hf182": 2.59}, "their_changes_from_the_clean_stack": {"Ru67": 0.01, "Ru64": 0.21, "Ru68": 0.1, "Hf167": -0.05, "Hf182": 0.03}, "spin_on_the_near_atoms_muB": 0.0, "shift_of_the_oxide's_bands_eV_by_distance_from_that_interface": {"4 Å": -0.1, "7 Å": -0.02, "10 Å": 0.02, "13 Å": 0.0, "15 Å": -0.01}}, "PBEsol": {"oxide_edges_nearest_the_defect_in_the_clean_stack_eV": {"valence": -2.29, "conduction": 1.6}, "those_edges_as_the_layer_of_defects_shifts_them_eV": {"valence": -2.38, "conduction": 1.51}, "peaks_that_it_adds_in_that_gap": "none found", "bader_electrons_gained_by_the_electrode": -0.14, "bader_charges": {"N205": -1.26, "Ru67": 0.1, "Ru64": -0.02, "Ru68": 0.26, "Hf167": 2.42, "Hf182": 2.47}, "their_changes_from_the_clean_stack": {"Ru67": 0.0, "Ru64": 0.2, "Ru68": 0.09, "Hf167": -0.05, "Hf182": 0.02}, "spin_on_the_near_atoms_muB": 0.0, "shift_of_the_oxide's_bands_eV_by_distance_from_that_interface": {"4 Å": -0.09, "7 Å": -0.02, "10 Å": 0.02, "13 Å": 0.0, "15 Å": -0.01}}}, "in_a_second_code": {"about": "r²SCAN single points in VASP at 600 eV, on the same structures and 2×2×1 mesh, with and without spin, and with its own molecules' energies and our DFT code's step to the denser mesh.", "shift_of_the_barrier_eV": -0.03}, "run_times": ["search of the defect's forms with the learned potential PET-MAD (204 atoms): 285 s on 16 vCPUs (AMD EPYC).", "relaxation with r²SCAN in our DFT code, 6 runs (204 atoms): 102 to 753 s each on 16 vCPUs (AMD EPYC).", "single point with r²SCAN in our DFT code, 4 runs (204 atoms): 483 to 1,838 s each on 16 vCPUs (AMD EPYC).", "relaxations with a learned potential, and not DFT (204 atoms): 16 s on one shared H100.", "single point with HSE06 in our DFT code, 3 runs (204 atoms): 66 to 1,235 s each on one H200.", "single point with LAK in our DFT code, 2 runs (204 atoms): 6,884 to 7,672 s each on 16 vCPUs (AMD EPYC).", "single point with PBEsol in our DFT code, 2 runs (204 atoms): 479 to 1,100 s each on 16 vCPUs (AMD EPYC, Intel Xeon)."]}